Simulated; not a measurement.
{"step": "(Cp)* → cyclo[CCHCHCHCH]* + H*", "abbreviations": {"Cp": "cyclopentadienyl, C5H5"}, "face": "β-Mo₂N(001)", "about": "Part of a network of reactions for the thermal atomic layer deposition of Mo2N on itself. The slab was cut from the crystal at rev-vdW-DF2's lattice (a = 4.244, c = 7.987 Å), and is 10.3 Å thick, with its lowest 67% of atoms held and Mo and N outermost. In rev-vdW-DF2 it had the lowest surface energy of 12 endings with the film's own formula, of 8 low-index faces that aren't polar, each in its smallest cell. In rev-vdW-DF2's tests of this slab with Cl, CO and an adatom, a finer k-mesh than the energies' moved an energy of adsorption by up to 0.03 eV (1.3%), a wider cell (where the site was the same) by 0.01 eV (0.4%), and more held layers by 0.01 eV (0.6%), where the percentages are of those energies' mean size. In rev-vdW-DF2 3.5% of the bulk crystal's phonon modes are imaginary, down to 125i cm⁻¹, so it may distort, though this slab didn't. By that functional's static energies this ending would take up more N wherever the film is stable, so a lone fragment here binds to a face that would probably be partly covered. Vibrations are taken on a rigid slab, so by the reduced mass the stretch of a bond to one of its N, other than H's, can be a quarter or more too low. The film is taken to be this form of the crystal, though it may grow in another, or be amorphous.", "method": "Plane-wave PAW DFT in our DFT code. rev-vdW-DF2 made the structures and vibrations, from starts that learned potentials proposed, and r²SCAN+rVV10, optB88-vdW and RPBE are single points on those structures. optB88-vdW is close kin to rev-vdW-DF2, so their agreement shows little, and RPBE has no dispersion, so it binds large fragments too weakly. A star marks what is adsorbed. Each fragment is alone in its cell on a clean face, where a film that grows is crowded and rough. Energies are electronic, with no zero-point energy unless they say so. The slab is Mo72N36, with its lowest 72 atoms held, in a cell of 1.08 nm² by 27.5 Å, with a dipole correction. Its k-mesh is 2×2 shifted for structures and 3×3 shifted for energies, which are extrapolated from a Gaussian smearing of 0.2 eV. Each energy had a search for lower electronic states. rev-vdW-DF2's also tested for a magnet, and the other methods have spin only where it found one. Wavenumbers are with the slab held still, so by the reduced mass the stretch of a bond to one of its atoms is too low, by up to about half where that atom is much the lighter. Reactants and products are each at their lowest found, and apart, from runs that aren't among those timed here. Atoms count as bonded within 1.22 times the sum of their covalent radii plus 0.1 Å, and hollows of different stacking aren't told apart.", "search": "The learned potential PET-MAD began 18 scans and 40 guesses with the bonds half made, and refined the lowest, which it also tried at 24 other places. Another learned potential climbed from 32 copies of the lowest tops. DFT tried 1 of the lowest paths, and a lower one may exist. Moves between sites and conformers are taken to be faster than the step. One calculator jumped between all these structures, which is the likely cause of any warning on its trajectory's energy.", "known_errors": ["Against 15 barriers of small molecules on Ru, Rh, Ir and NiAl, derived from measurements (three are those of functionals that match molecular beams, one of them RPBE), the mean absolute error was 0.41 eV (46% of the mean size) in rev-vdW-DF2, 0.50 (55%) in r²SCAN+rVV10, 0.35 (39%) in optB88-vdW and 0.16 (18%) in RPBE. On average rev-vdW-DF2 put the 7 from the gas 0.56 eV (77%) too low, the 5 splittings on the surface 0.29 eV (31%) too low and the 3 recombinations 0.28 eV (22%) too high. In rev-vdW-DF2, 29 differences between them of over 0.2 eV (0.87 on average) were 58% off, and 86% had the right sign. So rev-vdW-DF2 missed our pass mark (0.2 eV and 25%, with differences under 50% off and 85% right in sign). RPBE met it. Trends between faces are barely tested. No measured case had a halogen, a precursor or a large ligand, or was on Mo or a silicide.", "A random 162 steps were searched again on PET-MAD alone, about three times as hard and from another seed. In rev-vdW-DF2 its top was over 0.1 eV lower (about 14% of a typical barrier) in 24, and that much higher in 11. Only 10 of the lower ones were converged saddles that lead to the products, and those were at most 0.5 eV lower.", "As a test of the program alone, VASP made r²SCAN+rVV10 single points on the same structures for 1099 steps of smaller fragments without spin. Its barriers differed from our DFT code's by a mean 0.004 eV (0.6% of their mean size), and by at most 0.03."], "outcome": "The top is a saddle that was converged on DFT's forces, with a negative curvature along its mode. DFT relaxations from its two sides gave the structures before and after it. Those could stop at 0.05 eV/Å, so either may be a shelf and no true minimum.", "top_above_the_reactants_eV": {"rev-vdW-DF2": 0.61, "r²SCAN+rVV10": 0.64, "optB88-vdW": 0.63, "RPBE": 0.61, "range": "0.03 eV, 5% of their mean size (0.03 eV without RPBE)"}, "reaction_energy_eV": {"rev-vdW-DF2": -0.19, "r²SCAN+rVV10": -0.19, "optB88-vdW": -0.14, "RPBE": -0.14, "range": "0.05 eV, 30% of their mean size (0.05 eV without RPBE)", "signs": "agree"}, "rates": {"about": "By transition-state theory, at kT/h over the highest in free energy of the top and the two sides, with no tunnelling, diffusion or count of equivalent paths. Where two fragments meet, a constant is per site, and is to be multiplied by both coverages. The adsorbate's atoms vibrate harmonically on a rigid slab, with imaginary modes and those under 50 cm⁻¹ raised to that, which understates the entropy of what is loosely bound.", "°C": [200, 300, 400], "forward": {"rev-vdW-DF2_zero_point_change_to_the_top_eV": -0.13, "rev-vdW-DF2_prefactor_over_the_top_at_300_°C_per_s": "8.2e+12", "log10_rate_constant_per_s": {"rev-vdW-DF2": [7.8, 8.8, 9.4], "r²SCAN+rVV10": [7.5, 8.5, 9.2], "optB88-vdW": [7.6, 8.6, 9.3], "RPBE": [7.7, 8.7, 9.4], "range": [0.3, 0.3, 0.2], "range_without_RPBE": [0.3, 0.3, 0.2]}}, "backward": {"rev-vdW-DF2_zero_point_change_to_the_top_eV": 0.01, "rev-vdW-DF2_prefactor_over_the_top_at_300_°C_per_s": "8.6e+12", "log10_rate_constant_per_s": {"rev-vdW-DF2": [4.3, 5.8, 6.9], "r²SCAN+rVV10": [4.0, 5.6, 6.7], "optB88-vdW": [4.6, 6.1, 7.1], "RPBE": [4.7, 6.2, 7.2], "range": [0.7, 0.6, 0.5], "range_without_RPBE": [0.6, 0.5, 0.4]}}}, "in_rev-vdW-DF2": {"apart": {"(Cp)*": "C to 1 Mo (×2); C to 2 Mo (×2); H to 1 Mo (×2)", "cyclo[CCHCHCHCH]*": "C to 2 Mo (×2); C to 1 Mo (×2); H to 1 Mo", "H*": "H to 4 Mo"}, "along_the_path": {"before": {"eV_against_the_top_on_the_structures_mesh": -0.61, "parting_C7–H8_Å": 1.13, "bonded": "C to 1 Mo (×2); C to 2 Mo (×2); H to 1 Mo (×2)"}, "top": {"eV_against_the_top_on_the_structures_mesh": 0.0, "parting_C7–H8_Å": 1.72, "bonded": "C to 1 Mo (×2); C to 2 Mo (×2); H to 1 Mo (×2)"}, "after": {"eV_against_the_top_on_the_structures_mesh": -0.68, "parting_C7–H8_Å": 3.72, "bonded": "C to 1 Mo (×2); C to 2 Mo (×2); H to 4 Mo; H to 1 Mo"}}, "at_the_top": {"bonds_to_the_slab_Å": {"C1–Mo(s)": [2.43], "C5–Mo(s)": [2.37], "C7–Mo(s)": [2.16, 2.32], "H8–Mo(s)": [1.76], "C9–Mo(s)": [2.28, 2.38], "H10–Mo(s)": [2.08]}, "own_bonds_Å": {"C1–C3": 1.41, "C3–C5": 1.42, "C5–C7": 1.45, "C1–C9": 1.47, "C7–C9": 1.47, "C9–H10": 1.14}, "bader_charge_e": -1.04, "bader_charges_e": {"C1": -0.17, "C3": -0.02, "C5": -0.19, "C7": -0.33, "C9": -0.3}, "work_function_eV": {"clean": 4.15, "with_it": 3.95}, "d_band_centre_of_the_bonded_atoms_when_clean_eV": -0.3, "largest_move_of_a_slab_atom_Å": 0.17, "wavenumbers_cm-1": "777i 152 178 209 247 277 344 551 575 585 686 702 789 806 852 881 957 1027 1054 1064 1101 1199 1272 1341 1379 1658 2505 3094 3100 3116", "structure_Å": "C1 0.00 0.00 2.17; H2 0.98 0.19 2.62; C3 -1.20 0.61 2.60; H4 -1.26 1.52 3.19; C5 -2.33 -0.11 2.10; H6 -3.36 0.04 2.43; C7 -1.84 -1.23 1.32; H8 -2.79 -2.66 1.53; C9 -0.37 -1.21 1.44; H10 0.17 -2.16 1.78; Mo(s) 0.35 0.34 -0.21; Mo(s) -2.52 0.37 -0.21; Mo(s) -2.61 -2.53 -0.22; Mo(s) 0.38 -2.54 -0.26"}}, "run_times": ["a search for a fragment's poses with the learned potential PET-MAD (118 atoms): 916 s on 16 vCPUs (AMD EPYC).", "a search for a step's saddles with the learned potential PET-MAD (118 atoms): 613 s on 16 vCPUs (Intel Xeon).", "rev-vdW-DF2 search for a saddle and its ends in our DFT code, with the learned potential PET-MAD choosing the steps (118 atoms): 599 s on 16 vCPUs (AMD EPYC).", "rev-vdW-DF2 relaxation of a slab in our DFT code (108 atoms): 56 s on 16 vCPUs (AMD EPYC).", "rev-vdW-DF2 single point on a slab in our DFT code, with a search for lower electronic states, 3 runs (108 to 118 atoms): 31 to 1,487 s each on 16 vCPUs (AMD EPYC, Intel Xeon).", "r²SCAN+rVV10 single point on a slab in our DFT code, with a search for lower electronic states, 2 runs (108 to 118 atoms): 227 to 242 s each on 16 vCPUs (AMD EPYC).", "optB88-vdW single point on a slab in our DFT code, with a search for lower electronic states, 2 runs (108 to 118 atoms): 77 to 95 s each on 16 vCPUs (AMD EPYC, Intel Xeon).", "RPBE single point on a slab in our DFT code, with a search for lower electronic states, 2 runs (108 to 118 atoms): 119 to 122 s each on 16 vCPUs (Intel Xeon).", "searches for saddles and their ends with a learned potential, and not DFT (118 atoms): 23 s on one shared H100.", "rev-vdW-DF2 force constants of an adsorbate by finite differences in our DFT code, 2 runs (118 atoms): 610 to 927 s each on 16 vCPUs (AMD EPYC, Intel Xeon)."]}